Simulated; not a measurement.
{"series": "MoCp(CO)2(NO)* → MoCp(CO)(NO)* + CO* (Cp is cyclopentadienyl, C5H5) on Mo(110)", "what_changes": "the layer that covers the face", "about": "These values are gathered from the members' own records, and the series may have further members that aren't given here. A pair of members is compared in the methods that have both. The methods disagree on it if two put it in opposite orders, each by more than any stated margin, and it's otherwise too close to tell if one is within that margin. Signs are counted likewise. A percentage is null where the mean size is within the margin. Agreement between methods doesn't show that they're right.", "quantities": [{"quantity": "the top above the free molecule, in eV", "methods_and_checks": ["Plane-wave PAW DFT. rev-vdW-DF2 made the structures and vibrations, from starts that learned potentials proposed, and r²SCAN+rVV10, optB88-vdW and RPBE are single points on those structures. optB88-vdW is close kin to rev-vdW-DF2, so their agreement shows little. RPBE has no dispersion, so it binds large fragments too weakly, to the slab and to each other. A star marks what is adsorbed. Energies are electronic, with no zero-point energy unless they say so. PET-MAD ran with D3 dispersion. A covered cell keeps its whole layer, and no barrier to getting through that is counted. Against 15 barriers of small molecules on Ru, Rh, Ir and NiAl, derived from measurements (three are those of functionals that match molecular beams, one of them RPBE), the mean absolute error was 0.41 eV (46% of the mean size) in rev-vdW-DF2, 0.50 (55%) in r²SCAN+rVV10, 0.35 (39%) in optB88-vdW and 0.16 (18%) in RPBE. On average rev-vdW-DF2 put the 7 from the gas 0.56 eV (77%) too low, the 5 splittings on the surface 0.29 eV (31%) too low and the 3 recombinations 0.28 eV (22%) too high. In rev-vdW-DF2, 29 differences between them of over 0.2 eV (0.87 on average) were 58% off, and 86% had the right sign. So rev-vdW-DF2 missed our pass mark (0.2 eV and 25%, with differences under 50% off and 85% right in sign). RPBE met it. Trends between faces are barely tested. No measured case had a halogen, a precursor or a large ligand, or was on Mo or a silicide. That check is of clean faces. Among spectators only two values were checked, water's binding among O on Ru and CO's barrier to burning among O on Rh (with 0.44 of a layer, against the measured 0.5), and the mean absolute error was 0.18 eV (20% of the mean size) in rev-vdW-DF2, 0.33 (37%) in r²SCAN+rVV10, 0.18 (21%) in optB88-vdW and 0.27 (30%) in RPBE. These are too few for a pass."], "members": [{"member": "none", "rev-vdW-DF2": -5.59, "r²SCAN+rVV10": -6.23, "optB88-vdW": -5.42, "RPBE": -2.91}, {"member": "(Cp)*, 2 in the cell, or 1.1 a nm² (Cp is cyclopentadienyl, C5H5)", "note": "Its own record lists doubts.", "rev-vdW-DF2": -5.48, "r²SCAN+rVV10": -6.09, "optB88-vdW": -5.35, "RPBE": -2.86}, {"member": "(Cp)*, 3 in the cell, or 1.7 a nm² (Cp is cyclopentadienyl, C5H5)", "note": "Its own record lists doubts.", "rev-vdW-DF2": -5.81, "r²SCAN+rVV10": -6.49, "optB88-vdW": -5.69, "RPBE": -2.94}, {"member": "H*, 8 in the cell, or 4.6 a nm²", "note": "Its own record lists doubts.", "rev-vdW-DF2": -5.52, "r²SCAN+rVV10": -6.18, "optB88-vdW": -5.36, "RPBE": -2.91}, {"member": "NH*, 8 in the cell, or 4.6 a nm²", "note": "Its own record lists doubts.", "rev-vdW-DF2": -4.93, "r²SCAN+rVV10": -5.57, "optB88-vdW": -4.75, "RPBE": -2.13}, {"member": "O*, 12 in the cell, or 6.8 a nm²", "note": "Its own record lists doubts.", "rev-vdW-DF2": -4.49, "r²SCAN+rVV10": -5.2, "optB88-vdW": -4.25, "RPBE": -1.59}, {"member": "CO*, 16 in the cell, or 9.1 a nm²", "note": "Its own record lists doubts.", "rev-vdW-DF2": -3.55, "r²SCAN+rVV10": -4.18, "optB88-vdW": -3.34, "RPBE": 0.31}, {"member": "NH*, 16 in the cell, or 9.1 a nm²", "note": "Its own record lists doubts. ", "rev-vdW-DF2": -3.84, "r²SCAN+rVV10": -4.49, "optB88-vdW": -3.72, "RPBE": -0.94}, {"member": "H*, 20 in the cell, or 11.4 a nm²", "note": "Its own record lists doubts.", "rev-vdW-DF2": -4.19, "r²SCAN+rVV10": -4.77, "optB88-vdW": -3.97, "RPBE": -1.35}, {"member": "O*, 20 in the cell, or 11.4 a nm²", "note": "Its own record lists doubts. ", "rev-vdW-DF2": -1.93, "r²SCAN+rVV10": -2.46, "optB88-vdW": -1.79, "RPBE": 1.19}], "agreement": {"margin": 0.05, "all methods but RPBE": {"on_each_member's_sign": {"agree": 10, "disagree": 0}, "on_each_pair's_order": {"agree": 43, "disagree": 0, "too_close_to_tell": 2}}, "all methods": {"on_each_member's_sign": {"agree": 8, "disagree": 2}, "on_each_pair's_order": {"agree": 40, "disagree": 0, "too_close_to_tell": 5}}, "r²SCAN+rVV10 against rev-vdW-DF2": {"on_each_member's_sign": {"agree": 10, "disagree": 0}, "on_each_pair's_order": {"agree": 43, "disagree": 0, "too_close_to_tell": 2}, "mean_difference": -0.633, "mean_absolute_difference_as_percent_of_the_mean_size": 14.0, "mean_absolute_difference_in_changes_between_members_as_percent_of_their_mean_size": 4.2}, "optB88-vdW against rev-vdW-DF2": {"on_each_member's_sign": {"agree": 10, "disagree": 0}, "on_each_pair's_order": {"agree": 44, "disagree": 0, "too_close_to_tell": 1}, "mean_difference": 0.169, "mean_absolute_difference_as_percent_of_the_mean_size": 3.7, "mean_absolute_difference_in_changes_between_members_as_percent_of_their_mean_size": 3.7}, "RPBE against rev-vdW-DF2": {"on_each_member's_sign": {"agree": 8, "disagree": 2}, "on_each_pair's_order": {"agree": 40, "disagree": 0, "too_close_to_tell": 5}, "mean_difference": 2.92, "mean_absolute_difference_as_percent_of_the_mean_size": 64.4, "mean_absolute_difference_in_changes_between_members_as_percent_of_their_mean_size": 26.1}}}]}